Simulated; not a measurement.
{"formula": "FePt3", "space_group": "Pm-3m", "property": "relaxed structure and ground state", "method": {"name": "revPBE+D3", "program": "dft", "in_general": "The crystal is relaxed with density functional theory in a plane-wave PAW code, using revPBE+D3, with spin. That is revPBE, a GGA functional, with the D3(BJ) correction for dispersion forces. DFT starts from a learned potential's guess (PET-MAD or PET-OMat) where that lies near the starting structure, and from the starting structure too where the guess goes far. A few collinear magnetic orders are tried wherever a moment survives, and the relaxation keeps the starting symmetry unless such an order lowers it. All this is at 0 K, for perfectly ordered crystals, without zero-point energy, spin–orbit coupling or a Hubbard U."}, "structure": {"cell": {"a": 3.847}, "sites": [["Fe", "1a", 0, 0, 0], ["Pt", "3c", 0, 0.5, 0.5]], "relaxed_in": "revPBE+D3", "starting_structure": "a measured one from the Crystallography Open Database", "before_relaxation": {"space_group": "Pm-3m", "cell": {"a": 3.864}, "sites": [["Fe", "1a", 0, 0, 0], ["Pt", "3c", 0, 0.5, 0.5]]}}, "values": {"volume_Å3_per_atom": 14.23, "density_g_per_cm3": 18.7, "formation_energy_eV_per_atom": -0.195, "band_gap_eV": 0.0, "magnetic_order": "antiferromagnetic", "net_spin_moment_μB_per_formula_unit": 0.0, "largest_atomic_spin_moment_μB": 3.26}, "measured": ["Measured at an unlisted temperature: a = 3.864 Å (The Canadian Mineralogist 13, 117, 1975; COD 9013737). The relaxed volume is 1.3% smaller."], "notes_on_the_results": {"notes": ["Relaxed FePt₃: space group Pm-3m, 4 atoms in the primitive cell, 14.23 Å³ per atom, 18.70 g/cm³", "Neighbours: Fe has 12 Pt at 2.72 Å [cuboctahedron]. Pt has 4 Fe at 2.72 Å and 8 Pt at 2.72 Å [cuboctahedron]. The shortest Fe–Fe distance is 3.85 Å.", "Formation energy: −0.195 eV per atom, from ferromagnetic bcc Fe (space group Im-3m) and fcc Pt (space group Fm-3m).", "Magnetism: antiferromagnetic, with no net moment. Spins are opposed in 2/3 of the Fe–Fe pairs at 3.85 Å and in 2/3 at 5.44 Å. The spins form alternating (110) layers, 2.7 Å apart. The moments within atomic spheres, whose radii are about 0.4 of each atom's shortest bond and so grow with it, are Fe ±3.26 μB.", "This is the lowest state found from six collinear starts. On the structure relaxed from parallel spins, rougher runs with fewer k-points give the states these energies in meV per Fe, by the share of Fe–Fe pairs that are opposed: this order (2/3 at 3.85 Å), −86; 1/3 at 3.85 Å, −70; all at 3.85 Å, −9.4; parallel, 0. With each relaxed and with the full k-points, this state lies 92 meV per Fe below parallel spins. The list leaves out the state without moments, which lies at +1064.", "Band gap (revPBE+D3): none, so it is a metal. The density of states at the Fermi level, averaged over about 0.1 eV, is 0.84 per eV per atom."]}, "run_times": {"this_calculation": ["revPBE+D3 single point, 10 runs: from 3 s (4 atoms, 9×9×9 k-mesh, light settings) to 14 s (8 atoms, 784 k-points, spin-polarised) on 4 vCPUs, summing to 64 s.", "revPBE+D3 relaxation, 3 runs (spin-polarised, 4 steps): from 6 s (4 atoms, 686 k-points) to 13 s (8 atoms, 320 k-points) on 4 vCPUs (AMD EPYC), summing to 31 s.", "revPBE+D3 single point (4 atoms, 9×9×9 k-mesh, spin-polarised, light settings): 2 s on 4 vCPUs (AMD EPYC).", "revPBE+D3 single point with band energies (8 atoms, 784 k-points, bands at 194 k-points, spin-polarised): 14 s on 16 vCPUs (AMD EPYC).", "s-dftd3, D3 dispersion energies at several volumes (4 atoms): 1 s on 4 vCPUs (AMD EPYC).", "Together these used 10 vCPU-minutes."]}}